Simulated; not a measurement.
{"material": "amorphous SrTiO₃", "defect": "interstitial Cu", "method": "These results are calculated by density functional theory, in the hybrid HSE06 unless a key names another functional. The film is modelled by 6 periodic cells, with no surface, which were chosen from 8 for a low energy and a wide gap. First the learned potential PET-MAD-S 1.6 quenched them from the melt at about 60 K/ps, with springs to keep hot anions from pairing. r²SCAN then aged each by keeping whichever of over 100 local disturbances lowered it, and r²SCAN+rVV10 relaxed it to zero stress. Plain r²SCAN then relaxed its atoms once more. Each site is a random hollow of a cell. The film only relaxes about the defect, and isn't melted or annealed with it, so an impurity that was there during growth may be bonded otherwise. The search can move the defect by a bond or more, and to another place at each charge. Our plane-wave PAW DFT code relaxed each charge at fixed volume and spin, first in r²SCAN (500 eV) from distorted starts and from the neighbouring charges' structures, and then in HSE06 (450 eV) from the best of those, at Γ. Spin–orbit coupling and zero-point motion are left out. Charged cells have Kumagai and Oba's correction, and vertical levels that of Gake et al., both in our own code, with the film's dielectric constants from perturbation theory in r²SCAN, at Γ in one to three of its cells.", "known_error": "In our tests, mostly on vacancies, H and main-group guests in oxides and nitrides, a site's thermodynamic level in HSE06 moved by 0.05 eV in VASP at the same structures (root mean square), by 0.2 in a cell four times as large, and by 0.2 with 60% more starts, which moved a mean of six sites by 0.1. Most hardly moved, and a few by 1 eV or more. Those starts moved HSE06's vertical levels by 0.4 eV, and formation energies in both HSE06 and r²SCAN by 0.2, apart from two sites in Si₃N₄. Where we compared them, HSE06's gaps of such cells lay from about 1.5 eV under measured ones (SiO₂ and AlN) to about 1 over (Nb₂O₅), so whether a level near an edge is in a real film's gap isn't settled.", "check_against_measurements": "In HSE06, eleven vertical levels in amorphous oxides were 0.9 eV from measured absorption, photoemission and detrapping energies (root mean square), which misses our bar of 0.6, though an absorption also has the attraction that these leave out. The error in a change was 1.2 eV, against 2.1 for predicting none. HSE06's thermodynamic levels in two silicate glasses failed against redox potentials in melts: under 80% of pairs were in order, and changes were worse than predicting none. A melt compensates each charge and these cells don't, and the errors follow the defect's charge, by about 1 eV for each unit.", "definitions": "A level is the Fermi level at which two relaxed charges are equal in energy, whatever barrier lies between them. A vertical level keeps the atoms of its first charge, and has no attraction between electron and hole. Each method's edges are its own highest filled and lowest empty levels of the same cell with nothing added. They can be tail states, and they and the film's own traps can lie on the miscoordinated atoms that a fast quench leaves. U is the level at which a charge gains an electron less that at which it loses one. It is given only at sites where every carrier is on or beside the defect, and the spin on the Cu changes in both steps with no bond between anions made or broken, so its mean needn't be the difference of the mean levels. A carrier counts as spread if under about half of it lies in a sphere of 15 atoms' volume. So small a cell can't hold a shallow, hydrogen-like state. A state with no unpaired electron is spin-restricted. Each method has its own state of each charge, which is the lowest that it found, except that one with a spread carrier has to be 0.7 eV lower to count, and one with a carrier trapped elsewhere 0.5 eV. Charges that weren't tried can be lower, as the film itself can trap further carriers. A bond is any contact within 0.45 Å of the covalent radii's sum that no third atom bridges at over 80°. Formation energies have the Fermi level at the method's own valence edge, and exchange atoms with fcc Cu. They leave out what the glass itself gained, where undoing the defect shows a gain. If the Cu held all the change, its formal valence would be the charge. An atom's spin or share is that in its Voronoi cell.", "charges_tried": ["+3", "+2", "+1", "0", "−1"], "site": "6 of 6", "place_angstrom": [7.28, 1.04, 7.45], "the_host_cells_atoms_by_number_of_bonds_in_r2scan": {"O": {"3": 15, "4": 42, "5": 6}, "Sr": {"6": 11, "7": 8, "8": 1, "9": 1}, "Ti": {"4": 4, "5": 14, "6": 3}}, "structure_before_relaxing_made_from_the_r2scan_host": {"lattice_angstrom": [[11.464, -0.147, -0.447], [-0.154, 11.948, -0.421], [-0.447, -0.413, 11.428]], "positions_angstrom": {"O1": [4.31, 3.38, 9.36], "O2": [9.69, 2.87, 1.45], "O3": [8.08, 9.52, 4.26], "O4": [0.43, 6.87, 7.25], "O5": [6.58, 5.36, 3.87], "O6": [7.07, 0.87, 1.46], "O7": [7.52, 3.92, 6.36], "O8": [5.19, -0.93, 2.92], "O9": [7.19, 2.65, 3.82], "O10": [8.88, 6.12, 5.21], "O11": [7.05, 2.69, 9.05], "O12": [3.0, 1.27, 5.42], "O13": [4.78, 1.73, 2.46], "O14": [0.93, 8.01, 1.34], "O15": [8.18, -0.38, 10.66], "O16": [4.66, 0.26, 7.65], "O17": [10.14, 4.43, 7.77], "O18": [1.79, -0.39, 3.72], "O19": [7.83, 6.13, 10.12], "O20": [3.42, 10.36, 5.35], "O21": [0.75, 3.83, 2.87], "O22": [0.67, 9.39, 8.2], "O23": [5.13, 7.46, 9.71], "O24": [3.5, 4.39, 2.93], "O25": [7.54, 9.97, 1.96], "O26": [10.21, 2.98, 10.03], "O27": [7.76, 8.87, 10.9], "O28": [2.24, 0.09, 9.33], "O29": [3.18, 11.22, 0.6], "O30": [6.79, 10.86, 7.37], "O31": [3.06, 5.73, 0.04], "O32": [0.88, 8.82, 4.51], "O33": [1.3, 3.81, 8.76], "O34": [4.83, 3.07, 6.74], "O35": [3.97, 6.83, 6.81], "O36": [10.84, 1.75, 5.72], "O37": [5.46, 8.34, 3.36], "O38": [3.59, 8.27, 0.69], "O39": [1.95, 7.58, 9.74], "O40": [10.67, 0.25, 8.13], "O41": [9.93, 7.79, 8.66], "O42": [2.42, 6.94, 3.24], "O43": [9.62, 3.89, 3.94], "O44": [1.74, 13.85, 0.25], "O45": [2.19, 4.71, 5.31], "O46": [6.28, 3.77, 1.0], "O47": [10.16, 11.2, 3.99], "O48": [0.96, -0.41, 6.83], "O49": [0.28, 11.16, 10.4], "O50": [0.02, 6.1, 3.89], "O51": [5.96, 10.94, -0.27], "O52": [9.46, 11.41, 1.33], "O53": [9.42, 10.22, 6.47], "O54": [11.48, 5.94, 9.88], "O55": [5.78, 5.48, 8.02], "O56": [9.65, 5.66, 1.39], "O57": [6.95, 8.0, 7.32], "O58": [5.99, 10.86, 4.99], "O59": [8.29, 12.49, 5.51], "O60": [6.77, 7.04, 0.91], "O61": [4.46, 1.14, -0.2], "O62": [4.41, 9.28, 7.78], "O63": [10.13, 8.52, 2.48], "Sr64": [3.89, 3.49, 0.31], "Sr65": [10.22, 7.59, -0.14], "Sr66": [6.01, 0.56, 9.74], "Sr67": [2.36, 1.96, 3.14], "Sr68": [8.29, 5.99, 7.67], "Sr69": [3.59, 9.28, 10.15], "Sr70": [4.72, 6.38, 1.99], "Sr71": [8.01, 7.13, 2.96], "Sr72": [2.77, 2.01, 7.79], "Sr73": [3.09, 5.48, 8.91], "Sr74": [3.0, 9.61, 2.59], "Sr75": [2.31, 8.43, 6.42], "Sr76": [10.79, 1.31, -0.15], "Sr77": [4.66, 5.04, 5.36], "Sr78": [9.36, 1.48, 3.55], "Sr79": [5.55, 1.36, 5.23], "Sr80": [10.24, 8.23, 5.43], "Sr81": [8.5, 9.7, 8.68], "Sr82": [-0.11, 4.65, 6.13], "Sr83": [9.02, 2.29, 7.72], "Sr84": [8.36, 4.29, -0.25], "Ti85": [6.25, 9.88, 3.34], "Ti86": [-0.22, 4.34, 9.6], "Ti87": [1.97, 5.11, 3.6], "Ti88": [6.66, 7.31, 10.78], "Ti89": [2.22, 7.31, 0.08], "Ti90": [5.35, 7.49, 7.83], "Ti91": [0.61, 7.66, 3.21], "Ti92": [0.2, 7.6, 8.84], "Ti93": [10.5, 12.01, 5.73], "Ti94": [10.42, 4.31, 2.32], "Ti95": [2.57, 0.51, -0.16], "Ti96": [5.1, 0.06, 1.31], "Ti97": [4.94, 10.64, 6.63], "Ti98": [9.34, 10.14, 2.73], "Ti99": [2.25, -0.34, 5.41], "Ti100": [7.82, 10.8, 5.8], "Ti101": [5.7, 3.65, 8.21], "Ti102": [0.48, 11.2, 8.55], "Ti103": [7.86, 11.07, 0.25], "Ti104": [7.96, 4.55, 4.74], "Ti105": [6.44, 2.46, 2.19], "Cu106": [7.28, 1.04, 7.45]}}, "gap_in_hse06_ev": 4.64, "gap_in_r2scan_ev": 3.29, "levels": [{"charges": "+3/+2", "above_valence_edge_in_hse06_ev": 0.26, "below_conduction_edge_in_hse06_ev": 4.38, "above_valence_edge_in_r2scan_ev": -0.04}, {"charges": "+2/+1", "above_valence_edge_in_hse06_ev": 1.64, "below_conduction_edge_in_hse06_ev": 3.0, "above_valence_edge_in_r2scan_ev": 0.86}, {"charges": "+1/0", "above_valence_edge_in_hse06_ev": 3.75, "below_conduction_edge_in_hse06_ev": 0.89, "above_valence_edge_in_r2scan_ev": 3.11, "notes_on_hse06": ["Here a carrier lies mainly on the film's atoms beyond the defect's first neighbours at charge 0, in a trap that the film has anyway or that the defect made."]}, {"charges": "0/−1", "above_valence_edge_in_hse06_ev": 4.07, "below_conduction_edge_in_hse06_ev": 0.57, "above_valence_edge_in_r2scan_ev": 3.37, "notes_on_hse06": ["Here a carrier lies mainly on the film's atoms beyond the defect's first neighbours at charge 0 and −1, in a trap that the film has anyway or that the defect made."]}], "vertical_levels": [{"from_charge": "+3", "to_charge": "+2", "above_valence_edge_in_hse06_ev": 1.71, "below_conduction_edge_in_hse06_ev": 2.93}, {"from_charge": "+2", "to_charge": "+1", "above_valence_edge_in_hse06_ev": 2.73, "below_conduction_edge_in_hse06_ev": 1.91}, {"from_charge": "+1", "to_charge": "+2", "above_valence_edge_in_hse06_ev": 0.49, "below_conduction_edge_in_hse06_ev": 4.15}], "u_by_charge_in_hse06_ev": {"+2": 1.38}, "states_in_hse06": [{"charge": "+3", "unpaired_electrons": 0, "carriers": "on or beside the defect", "lowest_of_the_charges_tried_at_fermi_levels": "below 0.26 eV", "formation_energy_in_r2scan_ev": -1.17, "correction_included_in_hse06_ev": 1.28, "bonds_of_the_added_Cu": "O at 1.78, O at 1.79, O at 1.85, O at 1.90, Sr at 3.28 Å", "other_minima": [{"uncorrected_energy_over_this_in_hse06_ev": 0.01, "unpaired_electrons": 2}], "unpaired_electrons_tried_in_either_method": [0, 2], "starts": {"HSE06": 2, "r²SCAN": 24}, "largest_force_ev_per_angstrom": 0.016, "relaxed_positions_of_atoms_that_moved_over_0.15_angstrom": {"O1": [4.92, 3.36, 9.17], "O3": [7.91, 9.07, 4.19], "O4": [0.33, 7.08, 7.19], "O5": [6.7, 5.25, 3.9], "O7": [7.76, 3.94, 6.51], "O8": [5.12, -0.84, 3.1], "O11": [7.15, 2.1, 8.4], "O12": [2.76, 1.31, 5.67], "O13": [4.7, 1.75, 2.6], "O15": [8.05, -0.21, 10.77], "O16": [5.13, 0.28, 7.98], "O17": [10.51, 4.52, 7.78], "O18": [1.73, -0.34, 3.86], "O19": [7.91, 6.24, 10.0], "O20": [3.35, 10.6, 5.66], "O22": [1.02, 9.4, 8.38], "O23": [5.26, 7.39, 9.52], "O30": [6.81, 10.55, 7.48], "O32": [1.07, 8.81, 4.36], "O33": [1.61, 3.74, 9.17], "O34": [4.99, 3.03, 6.47], "O36": [10.62, 1.43, 5.71], "O37": [5.21, 8.38, 3.29], "O39": [2.09, 7.43, 9.68], "O40": [10.55, -0.04, 8.22], "O41": [10.13, 7.98, 8.86], "O42": [2.41, 6.89, 3.03], "O44": [1.63, 13.76, 0.39], "O46": [6.28, 3.58, 0.88], "O47": [9.74, 11.06, 4.06], "O48": [0.67, -0.69, 6.85], "O51": [5.84, 10.97, -0.16], "O53": [9.25, 9.74, 6.47], "O55": [6.06, 5.49, 7.75], "O57": [6.96, 7.99, 6.79], "O58": [6.0, 10.53, 5.16], "O59": [8.24, 12.34, 6.19], "O60": [6.83, 6.96, 0.77], "O61": [4.32, 1.21, -0.03], "O62": [4.46, 9.14, 7.69], "Sr64": [3.64, 3.49, 0.55], "Sr66": [5.96, 1.24, 10.38], "Sr67": [2.24, 1.96, 3.29], "Sr68": [8.62, 6.14, 7.63], "Sr71": [8.07, 6.97, 2.86], "Sr72": [3.07, 2.07, 7.98], "Sr73": [3.46, 5.38, 9.15], "Sr77": [4.6, 5.01, 5.16], "Sr79": [5.32, 1.08, 4.99], "Sr80": [10.41, 8.19, 5.1], "Sr81": [8.95, 10.09, 8.88], "Sr82": [-0.08, 4.88, 6.03], "Sr83": [9.43, 2.37, 7.72], "Sr84": [8.33, 4.52, -0.16], "Ti86": [-0.01, 4.4, 9.71], "Ti90": [5.44, 7.26, 7.65], "Ti91": [0.68, 7.68, 3.07], "Ti93": [10.13, 11.77, 5.84], "Ti98": [9.21, 10.09, 2.65], "Ti99": [2.03, -0.3, 5.57], "Ti100": [7.57, 9.53, 5.97], "Ti101": [6.08, 3.56, 7.75], "Cu106": [7.0, 0.38, 7.72]}}, {"charge": "+2", "unpaired_electrons": 1, "carriers": "on or beside the defect", "lowest_of_the_charges_tried_at_fermi_levels": "above 0.26 eV and below 1.64 eV", "formation_energy_in_r2scan_ev": -1.21, "correction_included_in_hse06_ev": 0.69, "bonds_of_the_added_Cu": "O at 1.88, O at 1.92, O at 1.95, O at 2.00 Å", "atoms_with_most_spin": [{"atom": "Cu106", "spin": 0.72}, {"atom": "O34", "spin": 0.11, "from_the_added_atom_angstrom": 1.9, "bonds": "Cu at 1.88, Ti at 1.91, Sr at 2.50, Sr at 2.65 Å"}], "unpaired_electrons_tried_in_either_method": [1], "starts": {"HSE06": 1, "r²SCAN": 14}, "largest_force_ev_per_angstrom": 0.026, "relaxed_positions_of_atoms_that_moved_over_0.15_angstrom": {"O1": [4.38, 3.22, 9.1], "O5": [6.78, 5.34, 3.96], "O6": [6.93, 0.89, 1.34], "O7": [7.96, 3.87, 6.44], "O9": [6.94, 2.23, 3.91], "O10": [9.01, 6.3, 5.33], "O12": [2.63, 1.21, 5.48], "O13": [4.59, 1.69, 2.36], "O16": [4.55, 0.15, 7.74], "O17": [10.37, 4.47, 7.91], "O26": [10.36, 3.02, 10.16], "O33": [1.46, 3.77, 9.0], "O34": [5.43, 2.78, 6.45], "O35": [4.14, 6.65, 6.73], "O42": [2.44, 7.02, 3.41], "O47": [10.06, 11.34, 4.01], "O48": [0.79, -0.51, 6.83], "O53": [9.32, 10.34, 6.47], "O55": [5.92, 5.32, 7.99], "O59": [8.22, 12.68, 5.64], "O62": [4.44, 9.14, 7.65], "Sr67": [2.13, 1.98, 3.13], "Sr68": [8.47, 5.99, 7.84], "Sr72": [2.67, 1.88, 7.84], "Sr73": [3.26, 5.42, 8.96], "Sr75": [2.45, 8.2, 6.21], "Sr77": [4.73, 4.86, 5.26], "Sr79": [4.87, 0.85, 4.73], "Sr80": [10.35, 8.4, 5.52], "Sr83": [9.3, 2.33, 8.03], "Sr84": [8.27, 4.37, -0.1], "Ti86": [-0.06, 4.37, 9.77], "Ti96": [5.03, 0.01, 1.19], "Ti99": [2.0, -0.48, 5.35], "Ti101": [5.86, 3.54, 8.15], "Ti104": [8.21, 4.8, 4.86], "Ti105": [6.28, 2.37, 2.2], "Cu106": [7.14, 2.23, 5.9]}}, {"charge": "+1", "unpaired_electrons": 0, "carriers": "on or beside the defect", "lowest_of_the_charges_tried_at_fermi_levels": "above 1.64 eV and below 3.75 eV", "formation_energy_in_r2scan_ev": -0.35, "correction_included_in_hse06_ev": 0.23, "bonds_of_the_added_Cu": "O at 2.00, O at 2.01, O at 2.10, O at 2.11 Å", "unpaired_electrons_tried_in_either_method": [0, 2], "starts": {"HSE06": 1, "r²SCAN": 16}, "largest_force_ev_per_angstrom": 0.023, "relaxed_positions_of_atoms_that_moved_over_0.15_angstrom": {"O1": [4.4, 3.25, 9.22], "O6": [6.95, 0.89, 1.37], "O7": [7.83, 4.01, 6.43], "O9": [6.97, 2.41, 3.85], "O10": [8.99, 6.3, 5.27], "O12": [2.68, 1.22, 5.46], "O13": [4.61, 1.69, 2.36], "O16": [4.54, 0.12, 7.77], "O17": [10.33, 4.46, 7.87], "O26": [10.35, 3.0, 10.11], "O33": [1.45, 3.79, 8.95], "O34": [5.25, 2.78, 6.59], "O35": [4.11, 6.67, 6.72], "O47": [10.06, 11.31, 3.99], "O48": [0.78, -0.51, 6.81], "O55": [5.87, 5.35, 8.01], "O59": [8.23, 12.57, 5.63], "O62": [4.41, 9.13, 7.68], "Sr67": [2.17, 1.96, 3.11], "Sr68": [8.45, 6.01, 7.8], "Sr73": [3.26, 5.43, 8.96], "Sr75": [2.43, 8.23, 6.26], "Sr77": [4.75, 4.84, 5.31], "Sr79": [4.98, 0.93, 4.8], "Sr80": [10.33, 8.37, 5.44], "Sr83": [9.24, 2.33, 7.96], "Sr84": [8.28, 4.36, -0.13], "Ti86": [-0.07, 4.37, 9.72], "Ti99": [2.03, -0.45, 5.37], "Ti101": [5.84, 3.54, 8.17], "Ti104": [8.14, 4.78, 4.83], "Ti105": [6.29, 2.4, 2.18], "Cu106": [7.15, 2.19, 5.95]}}, {"charge": "0", "unpaired_electrons": 1, "carriers": "some trapped elsewhere in the film", "lowest_of_the_charges_tried_at_fermi_levels": "above 3.75 eV and below 4.07 eV", "formation_energy_in_r2scan_ev": 2.76, "bonds_of_the_added_Cu": "O at 2.00, O at 2.01, O at 2.09, O at 2.10 Å", "atoms_with_most_spin": [{"atom": "Ti96", "spin": 0.78, "from_the_added_atom_angstrom": 5.5, "bonds": "O at 1.96, O at 1.98, O at 2.02, O at 2.07, O at 2.12, O at 2.14 Å"}], "other_minima": [{"uncorrected_energy_over_this_in_hse06_ev": 0.13, "unpaired_electrons": 1}], "unpaired_electrons_tried_in_either_method": [1], "starts": {"HSE06": 2, "r²SCAN": 18}, "largest_force_ev_per_angstrom": 0.044, "relaxed_positions_of_atoms_that_moved_over_0.15_angstrom": {"O1": [4.36, 3.27, 9.22], "O5": [6.71, 5.43, 3.94], "O7": [7.84, 4.02, 6.41], "O9": [6.91, 2.43, 3.86], "O10": [9.0, 6.31, 5.28], "O12": [2.65, 1.2, 5.49], "O13": [4.5, 1.77, 2.47], "O16": [4.55, 0.11, 7.77], "O17": [10.34, 4.45, 7.87], "O24": [3.5, 4.5, 3.03], "O26": [10.32, 3.01, 10.12], "O29": [3.06, 11.1, 0.43], "O33": [1.44, 3.75, 8.99], "O34": [5.23, 2.78, 6.61], "O35": [4.13, 6.64, 6.72], "O42": [2.42, 7.06, 3.43], "O46": [6.12, 3.79, 1.08], "O47": [10.03, 11.36, 3.98], "O48": [0.75, -0.49, 6.79], "O51": [6.0, 10.89, -0.41], "O55": [5.88, 5.33, 8.02], "O59": [8.22, 12.58, 5.65], "O62": [4.41, 9.1, 7.67], "Sr64": [3.76, 3.42, 0.26], "Sr67": [2.11, 1.95, 3.13], "Sr68": [8.45, 5.99, 7.8], "Sr75": [2.45, 8.17, 6.18], "Sr77": [4.75, 4.81, 5.29], "Sr78": [9.21, 1.56, 3.5], "Sr79": [4.94, 0.91, 4.82], "Sr80": [10.35, 8.4, 5.51], "Sr83": [9.21, 2.34, 7.97], "Sr84": [8.24, 4.34, -0.09], "Ti86": [-0.09, 4.35, 9.74], "Ti90": [5.42, 7.36, 7.78], "Ti93": [10.37, 12.11, 5.74], "Ti99": [2.01, -0.48, 5.38], "Ti101": [5.81, 3.54, 8.2], "Ti104": [8.14, 4.8, 4.82], "Ti105": [6.2, 2.4, 2.2], "Cu106": [7.13, 2.2, 5.94]}}, {"charge": "−1", "unpaired_electrons": 2, "carriers": "some trapped elsewhere in the film", "lowest_of_the_charges_tried_at_fermi_levels": "above 4.07 eV", "formation_energy_in_r2scan_ev": 6.13, "correction_included_in_hse06_ev": -0.02, "bonds_of_the_added_Cu": "O at 1.97, O at 2.00, O at 2.10, O at 2.11 Å", "atoms_with_most_spin": [{"atom": "Ti93", "spin": 0.81, "from_the_added_atom_angstrom": 4.0, "bonds": "O at 1.80, O at 1.99, O at 2.04, O at 2.13, O at 2.20, O at 2.29 Å"}, {"atom": "Ti96", "spin": 0.77, "from_the_added_atom_angstrom": 5.5, "bonds": "O at 1.95, O at 1.97, O at 2.02, O at 2.07, O at 2.10, O at 2.15 Å"}], "other_minima": [{"uncorrected_energy_over_this_in_hse06_ev": 0.58, "unpaired_electrons": 0}, {"uncorrected_energy_over_this_in_hse06_ev": 0.91, "unpaired_electrons": 0}], "unpaired_electrons_tried_in_either_method": [0, 2], "starts": {"HSE06": 4, "r²SCAN": 21}, "largest_force_ev_per_angstrom": 0.033, "relaxed_positions_of_atoms_that_moved_over_0.15_angstrom": {"O1": [4.34, 3.27, 9.22], "O7": [7.81, 4.04, 6.4], "O9": [6.96, 2.48, 3.85], "O10": [8.96, 6.31, 5.26], "O12": [2.71, 1.24, 5.48], "O13": [4.54, 1.78, 2.49], "O16": [4.57, 0.14, 7.74], "O17": [10.3, 4.45, 7.87], "O29": [3.11, 11.11, 0.48], "O33": [1.41, 3.77, 8.96], "O34": [5.23, 2.8, 6.6], "O35": [4.1, 6.69, 6.72], "O36": [10.76, 1.92, 5.79], "O40": [10.66, 0.27, 8.31], "O42": [2.41, 7.03, 3.38], "O47": [10.05, 11.31, 3.92], "O51": [6.01, 10.88, -0.41], "O59": [8.15, 12.57, 5.55], "O62": [4.4, 9.13, 7.71], "Sr67": [2.13, 1.94, 3.13], "Sr68": [8.42, 6.0, 7.79], "Sr75": [2.4, 8.24, 6.27], "Sr77": [4.74, 4.84, 5.3], "Sr79": [4.98, 0.92, 4.82], "Sr80": [10.31, 8.4, 5.48], "Sr83": [9.24, 2.29, 7.94], "Ti86": [-0.12, 4.36, 9.72], "Ti93": [10.38, 12.12, 5.76], "Ti99": [2.03, -0.43, 5.42], "Ti101": [5.8, 3.54, 8.18], "Ti104": [8.12, 4.79, 4.8], "Ti105": [6.25, 2.4, 2.2], "Cu106": [7.13, 2.22, 5.94]}}]}